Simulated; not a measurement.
{"formula": "Na2TlRhO4", "space_group": "P2/m", "property": "effective masses", "method": {"name": "r²SCAN without spin–orbit coupling or phonons, as the bare bands' conductivity masses, averaged over each edge's carriers at 300 K", "program": "The DFT code and BoltzTraP2 26.3.1", "known_error": "We have no test on the edges of a gap that may lie between d levels, whose masses depend strongly on the functional."}, "notes": ["A carrier's mass is the harmonic mean over directions.", "The distance to the next band is the least at one k-point, among the states within 0.1 eV of the edge.", "Coordinates of k are in the reciprocal axes of the conventional cell."], "caution": "Some of these results are doubtful; see the notes after them.", "values": {"electron_mass_mₑ": 0.62, "electron_masses_by_direction_mₑ": {"at 8° from a": 0.53, "along b": 0.62, "at 8° from the normal to the ab plane": 0.73}, "electron_density_of_states_mass_mₑ": 0.61, "effective_density_of_conduction_states_at_300_K_per_cm3": 1.2e+19, "conduction_bottom_at": "Γ", "distance_to_the_next_conduction_band_eV": 1.55, "hole_mass_mₑ": 1.6, "hole_masses_by_direction_mₑ": {"at 3° from c": 0.72, "along b": 3.9, "at 3° from the normal to the bc plane": 5.6}, "hole_density_of_states_mass_mₑ": 2.4, "effective_density_of_valence_states_at_300_K_per_cm3": 9.3e+19, "valence_top_at": "zone-boundary point k = (0.5, 0, −0.5)", "distance_to_the_next_valence_band_eV": 0.41}, "structure": {"cell": {"a": 5.619, "b": 3.229, "c": 5.681, "beta": 109.8}, "sites": [["Na", "1a", 0, 0, 0], ["Na", "1f", 0, 0.5, 0.5], ["Tl", "1e", 0.5, 0.5, 0], ["Rh", "1g", 0.5, 0, 0.5], ["O", "2m", 0.2818, 0, 0.7305], ["O", "2n", 0.2963, 0.5, 0.2902]], "relaxed_in": "r²SCAN", "starting_structure": "a calculated one from the Alexandria database"}, "ground_state": {"method": "r²SCAN", "program": "dft", "energy_above_hull_meV_per_atom": 27, "magnetic_order": "none"}, "notes_on_the_results": {"notes": ["The gap of these bands, 1.06 eV, is well under HSE06's with spin–orbit coupling, 2.09, but HSE06 can overstate the gaps of such compounds, so either may be the nearer.", "The remaining notes are on the crystal's structure and ground state.", "In our tests on compounds of Rh, Ir, Pd, Pt or Au with oxygen or a halogen, so narrow a gap in r²SCAN was typically 45 to 65% narrower than HSE06's, which may itself be too wide."]}, "run_times": {"this_property": ["r²SCAN single point with band energies, 2 runs (8 atoms, 96 k-points): 13 s (bands at 160 k-points) and 17 s (bands at 257 k-points) on 4 vCPUs (Intel Xeon).", "r²SCAN single point with band energies, 3 runs (8 atoms, 96 k-points): from 6 s (bands at 320 k-points) to 14 s (bands at 298 k-points) on 16 vCPUs (Intel Xeon), summing to 33 s.", "BoltzTraP2, band interpolation and Boltzmann transport (8 atoms, 3 bands, 675 irreducible k-points): 12 s on 4 vCPUs (AMD EPYC).", "Together these used 12 vCPU-minutes."]}}